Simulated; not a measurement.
{"material": "amorphous SiO₂/largely crystalline HfO₂ with an oxide layer of 50% La and 50% U", "family": "dipole layers between amorphous silica and largely crystalline hafnia", "design": {"dopant": "U", "codopant": "La", "share": 50}, "added_cations_1e14_per_cm2": {"La": 3.63, "U": 3.63}, "method": "Learned potentials made this structure. NEP89 quenched the two films, and PET-MAD relaxed them, and then, with every mass set to 25 u, melted the middle of the stack at 5000 K, held it at 3200 K for 4.5 ps, cooled it to 1400 K in 9 ps and then to 100 K, and relaxed it. r²SCAN at 500 eV (PAW, Γ point, dipole correction) then relaxed it for up to 12 steps, towards 0.12 eV/Å. Atoms tagged 0 stayed where the potentials put them, and those tagged 2 moved as one body. The undoped stacks' and crystalline oxides' values were calculated beforehand in the DFT code, with the same PAW files. A threshold shift is the vacuum step of a blank, which is the same stack with a layer of HfO₂, less this stack's.", "check_against_measurements": "This method missed its check: for six elements, differences between mean shifts were 0.32 V off, where 0.25 was allowed and predicting no change gives 0.44. That supports a large change's direction, and not its size. The other quantities are unchecked. No measured shift was compared for U.", "limits": "There is no silicon channel, gate metal or fixed charge, and the layer was put at the interface by hand. The potentials have no explicit long-range electrostatics. PET-MAD's energies favour large dipoles more than r²SCAN's do, so it probably exaggerates differences between layers. The slab's free faces can set its gap. The melt's height is fixed by an assumed volume for each oxide, which the added thickness mostly repeats.", "note": "This is one small glass. Its step scatters from glass to glass by 0.6 to 1.2 V, depending on the layer, so only the mean of many is a prediction. A state's shares are as the DFT code divides it among the atoms, and another division would give other shares.", "zero_of_the_shifts": "The blank only adds HfO₂ to HfO₂, which should shift nothing, yet its vacuum step lies 0.26 ± 0.05 V from that of the stack with no layer, for an unknown cause. So the zero of these shifts is unsure by about that much, and those from the blank were mostly more negative than the measured ones.", "threshold_shift_of_all_cells_V": {"mean": -0.339, "standard_error": 0.064, "cells": 125, "mean_from_the_stack_with_no_layer": -0.081}, "r2SCAN": {"vacuum_step_hafnia_less_silica_eV": -0.682, "slab_gap_eV": 0.5, "highest_filled_state_shares": {"Si": 0.0, "O": 0.95, "Hf": 0.04, "U": 0.0, "La": 0.0}, "lowest_empty_state_shares": {"Si": 0.0, "O": 0.1, "Hf": 0.0, "U": 0.9, "La": 0.0}, "threshold_shift_V": -1.23, "largest_force_left_eV_per_angstrom": 0.076, "dopants": {"La": {"effective_coordination_number": 5.65, "oxygen_bond_angstrom": 2.453, "share_of_its_oxygens_on_Si": 0.4, "share_of_its_oxygens_on_Hf": 0.56}, "U": {"effective_coordination_number": 4.23, "oxygen_bond_angstrom": 2.016, "share_of_its_oxygens_on_Si": 0.21, "share_of_its_oxygens_on_Hf": 0.63}}, "Si_O_Si_bridges": 40, "oxygens_on_one_Si": 16, "O_O_bonds": 0}, "structure_from_the_learned_potentials": {"cell_angstrom": [10.5, 10.5, 30.0], "elements": "Si Si O O O O Si Si O Si Si Si O O Si O O O O O Si Si Si O Si Si O O Si Si O Si O O O O O Si Si O O O O O O O O O O O Si O Si O O O Si O O O Si O O O O O O O O Si Si O O O O O O O O Hf Hf O Hf Hf O O Hf O O Hf Hf O O O Hf O O O O O O O Hf O O Hf Hf Hf Hf O O Hf Hf O O O Hf Hf O O O O O O Hf O O Hf Hf O O O O Hf O O Hf O O O Hf O Hf O O U La O O La O U O La O O O U O U O O O O O O La O O O", "tags": "01010001011101111101010101100000111011110001101110110101101000011001101012222211222222211221121212121111111222211221222111212212121221111122111111111111111111111111111111", "positions_angstrom": [[0.085, 1.847, 6.315], [0.916, 7.938, 9.219], [5.733, 1.923, 8.978], [0.006, 4.608, 12.497], [9.48, 2.924, 5.684], [9.494, 8.159, 6.255], [8.336, 3.964, 6.311], [10.07, 8.606, 11.623], [6.788, 7.422, 6.025], [3.143, 3.514, 11.329], [6.83, 1.212, 9.914], [1.787, 0.466, 14.314], [6.843, 3.628, 5.736], [9.928, 8.692, 15.646], [3.454, 9.161, 12.611], [2.987, 5.007, 11.936], [7.98, 5.757, 10.569], [10.178, 7.672, 12.928], [8.656, 5.58, 6.206], [7.825, 5.534, 15.909], [0.212, 9.227, 6.606], [0.061, 3.382, 11.498], [4.4, 2.756, 8.583], [9.173, 3.203, 15.162], [8.275, 7.118, 6.687], [8.777, 6.839, 9.704], [0.913, 8.572, 10.709], [4.267, 8.167, 5.244], [3.259, 9.254, 5.994], [3.869, 7.798, 8.362], [1.657, 8.867, 5.883], [5.261, 3.991, 5.997], [9.706, 10.112, 11.986], [6.571, 1.747, 11.422], [5.068, 6.074, 13.085], [4.216, 2.88, 5.372], [2.12, 9.971, 13.038], [5.701, 2.252, 12.671], [5.529, 9.109, 10.724], [3.625, 3.437, 9.806], [1.594, 2.156, 5.766], [10.28, 0.24, 6.119], [2.362, 7.375, 8.79], [6.504, 10.126, 9.914], [0.945, 3.009, 16.398], [8.092, 7.309, 8.307], [8.326, 1.572, 9.413], [8.818, 8.128, 10.716], [8.105, 0.773, 13.682], [3.715, 9.208, 7.564], [9.583, 0.81, 13.021], [7.563, 8.218, 17.113], [5.203, 6.975, 5.923], [6.309, 8.497, 12.019], [8.313, 3.641, 7.891], [2.46, 1.895, 14.395], [7.834, 6.581, 17.123], [0.012, 2.103, 7.917], [10.367, 6.682, 9.235], [4.516, 6.73, 7.363], [3.172, 1.799, 6.043], [5.078, 5.465, 5.297], [3.427, 1.845, 7.654], [9.753, 2.154, 12.176], [10.021, 3.554, 9.985], [3.462, 0.288, 5.487], [4.916, 3.97, 7.609], [1.663, 2.873, 11.49], [6.573, 3.316, 13.51], [9.313, 2.744, 8.785], [3.517, 6.317, 12.797], [0.502, 9.185, 8.225], [2.157, 10.162, 15.693], [4.41, 4.257, 22.943], [1.934, 2.502, 24.701], [4.743, 6.007, 24.755], [9.992, 2.5, 24.756], [1.934, 6.004, 24.702], [9.945, 8.528, 18.565], [5.652, 8.123, 18.104], [3.3, 9.504, 23.228], [7.182, 9.505, 24.7], [5.888, 7.753, 24.33], [0.636, 4.249, 24.331], [4.41, 0.755, 22.944], [1.882, 7.754, 22.743], [0.635, 7.75, 24.33], [8.115, 0.41, 18.747], [2.971, 3.264, 18.161], [0.638, 0.75, 24.331], [8.551, 9.503, 23.228], [0.837, 2.144, 19.625], [8.667, 6.417, 20.998], [9.662, 0.751, 22.943], [7.083, 0.507, 20.598], [7.133, 7.75, 22.743], [1.123, 7.178, 20.022], [1.934, 9.502, 24.701], [5.877, 9.944, 19.09], [7.184, 6.006, 24.703], [6.01, 1.915, 19.454], [0.392, 9.89, 20.818], [0.571, 7.358, 14.696], [4.862, 8.074, 9.643], [2.881, 6.069, 18.508], [9.624, 4.416, 16.748], [3.223, 7.689, 20.151], [3.299, 6.006, 23.228], [5.885, 0.753, 24.331], [4.742, 9.503, 24.755], [7.18, 2.502, 24.7], [9.131, 9.693, 17.112], [7.509, 2.341, 15.046], [9.993, 6.001, 24.753], [1.882, 4.253, 22.745], [8.421, 2.036, 20.898], [8.549, 2.5, 23.229], [8.55, 6.001, 23.228], [4.74, 2.506, 24.756], [8.254, 9.438, 21.085], [3.583, 8.601, 18.21], [1.745, 7.537, 16.432], [9.66, 4.249, 22.944], [2.476, 0.375, 18.636], [3.3, 2.505, 23.228], [7.132, 0.752, 22.744], [3.048, 2.326, 21.136], [5.885, 4.254, 24.332], [9.418, 1.913, 19.136], [7.13, 4.255, 22.745], [5.004, 4.523, 19.107], [1.883, 0.755, 22.743], [9.661, 7.752, 22.941], [9.862, 8.209, 20.56], [2.404, 6.453, 13.999], [3.55, 4.594, 15.772], [0.841, 6.73, 18.082], [4.106, 1.358, 16.896], [4.411, 7.755, 22.942], [9.992, 9.501, 24.755], [3.465, 8.576, 16.185], [3.432, 5.984, 21.163], [1.951, 0.622, 20.674], [3.205, 9.519, 21.058], [0.169, 0.671, 14.209], [6.39, 9.69, 14.217], [7.27, 6.24, 12.709], [5.334, 9.576, 16.388], [4.218, 8.934, 14.069], [6.511, 5.718, 20.631], [5.243, 7.518, 19.971], [4.342, 4.82, 17.405], [3.246, 7.697, 11.967], [1.521, 4.018, 14.188], [0.136, 5.605, 15.342], [8.664, 3.32, 18.094], [5.536, 0.968, 13.768], [5.864, 1.046, 17.672], [4.319, 9.974, 11.488], [1.899, 1.653, 17.364], [9.316, 6.288, 17.699], [0.611, 4.791, 18.223], [7.529, 0.462, 16.107], [7.287, 8.121, 14.425], [10.353, 0.789, 17.503], [6.699, 6.244, 18.253], [2.112, 4.246, 20.21], [4.725, 6.962, 16.591], [6.249, 2.813, 16.56], [4.232, 2.735, 12.239]]}, "structure_after_r2SCAN": {"cell_angstrom": [10.5, 10.5, 30.0], "elements": "Si Si O O O O Si Si O Si Si Si O O Si O O O O O Si Si Si O Si Si O O Si Si O Si O O O O O Si Si O O O O O O O O O O O Si O Si O O O Si O O O Si O O O O O O O O Si Si O O O O O O O O Hf Hf O Hf Hf O O Hf O O Hf Hf O O O Hf O O O O O O O Hf O O Hf Hf Hf Hf O O Hf Hf O O O Hf Hf O O O O O O Hf O O Hf Hf O O O O Hf O O Hf O O O Hf O Hf O O U La O O La O U O La O O O U O U O O O O O O La O O O", "tags": "01010001011101111101010101100000111011110001101110110101101000011001101012222211222222211221121212121111111222211221222111212212121221111122111111111111111111111111111111", "positions_angstrom": [[0.085, 1.847, 6.315], [0.916, 7.942, 9.217], [5.733, 1.923, 8.978], [-0.007, 4.707, 12.471], [9.48, 2.924, 5.684], [9.494, 8.159, 6.255], [8.336, 3.964, 6.311], [10.056, 8.687, 11.555], [6.788, 7.422, 6.025], [3.138, 3.571, 11.296], [6.842, 1.232, 9.896], [1.775, 0.48, 14.233], [6.843, 3.628, 5.736], [9.986, 8.7, 15.558], [3.438, 9.241, 12.481], [3.034, 5.084, 11.858], [8.029, 5.842, 10.681], [10.123, 7.758, 12.872], [8.656, 5.58, 6.206], [7.87, 5.707, 15.555], [0.212, 9.227, 6.606], [0.042, 3.471, 11.485], [4.4, 2.756, 8.583], [9.157, 3.23, 15.085], [8.275, 7.118, 6.687], [8.774, 6.89, 9.724], [0.935, 8.588, 10.701], [4.267, 8.167, 5.244], [3.259, 9.254, 5.994], [3.869, 7.798, 8.362], [1.657, 8.867, 5.883], [5.261, 3.991, 5.997], [9.767, 10.222, 11.872], [6.551, 1.771, 11.398], [5.127, 6.152, 13.022], [4.216, 2.88, 5.372], [2.098, 10.021, 12.933], [5.691, 2.316, 12.627], [5.514, 9.2, 10.668], [3.604, 3.442, 9.784], [1.594, 2.156, 5.766], [10.28, 0.24, 6.119], [2.362, 7.375, 8.79], [6.534, 10.149, 9.852], [0.968, 3.08, 16.275], [8.092, 7.309, 8.307], [8.343, 1.586, 9.432], [8.82, 8.26, 10.615], [8.101, 0.776, 13.602], [3.715, 9.208, 7.564], [9.586, 0.868, 12.948], [7.652, 8.241, 17.008], [5.203, 6.975, 5.923], [6.292, 8.762, 12.062], [8.313, 3.641, 7.891], [2.476, 1.893, 14.393], [7.906, 6.605, 16.882], [0.012, 2.103, 7.917], [10.363, 6.692, 9.262], [4.516, 6.73, 7.363], [3.172, 1.799, 6.043], [5.078, 5.465, 5.297], [3.427, 1.845, 7.654], [9.718, 2.263, 12.185], [10.025, 3.59, 9.964], [3.462, 0.288, 5.487], [4.916, 3.97, 7.609], [1.654, 2.959, 11.527], [6.594, 3.404, 13.422], [9.313, 2.744, 8.785], [3.584, 6.396, 12.705], [0.502, 9.185, 8.225], [2.148, 10.146, 15.588], [4.526, 4.26, 22.796], [2.049, 2.505, 24.554], [4.858, 6.01, 24.608], [10.108, 2.503, 24.608], [2.049, 6.008, 24.554], [10.033, 8.506, 18.447], [5.742, 8.098, 17.938], [3.415, 9.507, 23.081], [7.298, 9.509, 24.552], [6.003, 7.756, 24.182], [0.752, 4.252, 24.183], [4.526, 0.758, 22.797], [1.998, 7.758, 22.595], [0.751, 7.754, 24.182], [8.208, 0.441, 18.624], [3.056, 3.27, 17.934], [0.754, 0.753, 24.183], [8.666, 9.506, 23.08], [0.959, 2.159, 19.434], [8.781, 6.402, 20.825], [9.778, 0.755, 22.796], [7.191, 0.5, 20.484], [7.248, 7.754, 22.595], [1.252, 7.205, 19.883], [2.049, 9.505, 24.554], [6.005, 9.93, 18.925], [7.3, 6.009, 24.555], [6.07, 1.903, 19.332], [0.493, 9.906, 20.672], [0.61, 7.379, 14.572], [4.887, 8.1, 9.633], [2.982, 6.086, 18.335], [9.768, 4.392, 16.652], [3.334, 7.694, 20.021], [3.415, 6.01, 23.081], [6.001, 0.756, 24.183], [4.857, 9.506, 24.607], [7.296, 2.505, 24.552], [9.218, 9.696, 17.027], [7.516, 2.363, 14.959], [10.109, 6.004, 24.605], [1.998, 4.257, 22.598], [8.521, 2.043, 20.763], [8.665, 2.503, 23.082], [8.666, 6.004, 23.08], [4.855, 2.51, 24.609], [8.366, 9.441, 20.928], [3.695, 8.64, 18.069], [1.787, 7.564, 16.315], [9.776, 4.252, 22.797], [2.504, 0.357, 18.471], [3.415, 2.509, 23.08], [7.248, 0.756, 22.596], [3.155, 2.321, 20.973], [6.0, 4.258, 24.184], [9.515, 1.934, 19.017], [7.246, 4.258, 22.598], [5.042, 4.544, 18.976], [1.998, 0.759, 22.596], [9.776, 7.755, 22.793], [9.981, 8.208, 20.463], [2.466, 6.553, 13.902], [3.685, 4.59, 15.602], [0.9, 6.754, 17.962], [4.17, 1.252, 16.783], [4.527, 7.758, 22.794], [10.108, 9.504, 24.607], [3.479, 8.598, 16.083], [3.569, 5.992, 21.009], [2.064, 0.62, 20.53], [3.323, 9.533, 20.894], [0.166, 0.711, 14.141], [6.365, 9.715, 14.1], [7.384, 5.969, 12.905], [5.449, 9.548, 16.166], [4.227, 9.045, 13.938], [6.628, 5.695, 20.483], [5.363, 7.496, 19.788], [4.455, 4.858, 17.246], [3.304, 7.761, 11.86], [1.642, 4.066, 14.1], [0.214, 5.617, 15.223], [8.74, 3.335, 17.98], [5.554, 1.07, 13.763], [5.942, 1.039, 17.559], [4.263, 10.074, 11.35], [1.964, 1.673, 17.22], [9.368, 6.272, 17.487], [0.681, 4.817, 18.156], [7.558, 0.512, 16.029], [7.283, 8.178, 14.35], [10.439, 0.812, 17.37], [6.754, 6.182, 17.975], [2.239, 4.26, 20.083], [4.762, 6.982, 16.425], [6.25, 2.846, 16.486], [4.217, 2.805, 12.236]]}, "run_times": ["melt and quench of 2 cells with the learned potential PET-MAD, 64 runs (170 atoms): 2,102 to 7,234 s each on 4 vCPUs (AMD EPYC, Intel Xeon).", "r²SCAN relaxation, 128 runs (170 atoms): 391 to 4,549 s each on 16 vCPUs (AMD EPYC, Intel Xeon).", "HSE06 single point, 4 runs (170 atoms): 601 to 2,364 s each on 16 vCPUs (AMD EPYC, Intel Xeon)."]}